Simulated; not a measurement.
{"formula": "CaMg2In5", "space_group": "I4/mmm", "property": "electric field gradients and quadrupole couplings", "method": {"name": "r²SCAN", "program": "dft", "known_error": "In our tests on 74 crystals, 83 quadrupole couplings of various elements lay typically 10% from the measured ones, and within 25% four times in five, though small ones can be far off."}, "notes": ["The gradients are for atoms at rest. Vzz is the tensor's principal value of largest size. A coupling is the size of eQVzz/h, for the isotope's tabulated quadrupole moment Q (Stone, IAEA, INDC(NDS)-0833, 2021). A site's number counts its element's sites in the structure's order.", "Spin–orbit coupling is left out, which can move the gradients at and beside In. In our tests it moved some heavy elements' by next to nothing, and Bi's in Bi₂Se₃ by over half."], "caution": "Some of these results are doubtful; see the notes after them.", "structure": {"cell": {"a": 4.632, "c": 18.152}, "sites": [["Ca", "2a", 0, 0, 0], ["Mg", "4e", 0, 0, 0.2471], ["In", "2b", 0, 0, 0.5], ["In", "8g", 0, 0.5, 0.1329]], "relaxed_in": "r²SCAN", "starting_structure": "a calculated one from the Alexandria database"}, "values": {"sites": {"Ca": {"Vzz_1e21_V_per_m2": 0.6, "asymmetry": 0.0, "isotope": "43Ca", "quadrupole_coupling_size_MHz": 0.594, "highest_NQR_line_MHz": 0.127}, "Mg": {"Vzz_1e21_V_per_m2": 0.06, "asymmetry": 0.0, "isotope": "25Mg", "quadrupole_coupling_size_MHz": 0.273, "highest_NQR_line_MHz": 0.082}, "In1": {"Vzz_1e21_V_per_m2": 8.92, "asymmetry": 0.0, "Vzz_axis": "along c", "isotope": "115In", "quadrupole_coupling_size_MHz": 166, "highest_NQR_line_MHz": 27.7}, "In2": {"Vzz_1e21_V_per_m2": 3.74, "asymmetry": 0.65, "Vzz_axis": "at right angles to c", "isotope": "115In", "quadrupole_coupling_size_MHz": 69.9, "highest_NQR_line_MHz": 11.2}}}, "ground_state": {"method": "r²SCAN", "program": "dft", "energy_above_hull_meV_per_atom": 26, "magnetic_order": "none"}, "notes_on_the_results": {"notes": ["At In2, a coarser mesh of k-points changes the gradient by 5%.", "By Löwdin's projections, In1's p orbital along the axis of Vzz holds 0.52 electrons, and the two across it 0.69 each on average; In2's p orbital along the axis of Vzz holds 0.71 electrons, and the two across it 0.85 each on average. These counts move charge from anions to cations, so they compare only between sites with like neighbours, and to about 0.03 electron. In our tests an imbalance of under 0.2 electron followed the gradient poorly.", "At Ca and Mg, a coarser mesh of k-points may change the gradient by up to a quarter, or by 0.04 × 10²¹ V/m² where it is small."]}, "run_times": {"this_property": ["r²SCAN single point with electric field gradients (8 atoms, 1,944 k-points): 11 s on 16 vCPUs (AMD EPYC).", "r²SCAN single point with electric field gradients (8 atoms, 1,125 k-points): 20 s on 4 vCPUs (AMD EPYC).", "r²SCAN single point (8 atoms, 512 k-points): 21 s on 4 vCPUs (AMD EPYC).", "Together these used 5.7 vCPU-minutes."]}}